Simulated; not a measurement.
{"formula": "Sc6MoO12", "space_group": "R-3", "property": "surface energy and band edges", "of": {"face": "(1 1 -2 0)", "termination": "Sc, with O at 0.27 Å, O at 0.56 Å, Sc at 0.84 Å and O at 1.04 Å beneath it as cut"}, "method": {"name": "r²SCAN on a slab, with HSE06 for the band edges that are marked so", "program": "dft", "known_error": "In our tests on ten faces, ionisation energies were on average 0.4 eV off in HSE06 and 0.8 in r²SCAN, and up to 1.1 and 1.7 too low (MgO), and seven faces' affinities 0.3 and 0.4 eV off on average, and up to 0.9 and 1.2; the surface energy is untested."}, "notes": ["The cut breaks 25.8 Sc–O (2.09 to 2.69 Å) bonds per nm², for the two new faces together.", "The slab is bare and stoichiometric. A learned potential (PET-OMat) chose its cut and starting positions, from which r²SCAN relaxed it, with its middle held. A reconstruction may have been missed.", "The remaining notes are on the crystal's structure and ground state.", "The gap in r²SCAN is typically 20 to 30% too narrow, by our tests."], "structure": {"cell": {"a": 9.228, "c": 8.729}, "sites": [["Sc", "18f", 0.0336, 0.2504, 0.6391], ["Mo", "3a", 0, 0, 0], ["O", "18f", 0.0251, 0.185, 0.8798], ["O", "18f", 0.0245, 0.217, 0.3946]], "relaxed_in": "r²SCAN", "starting_structure": "a calculated one from the Alexandria database", "slab": {"atoms": 95, "thickness_A": 23.1, "surface_cell": {"a": 6.07, "b": 7.89, "gamma": 103.8}}}, "values": {"surface_energy_J_per_m2": 1.29, "ionisation_energy_eV": 5.25, "electron_affinity_eV": 2.44, "ionisation_energy_hse06_eV": 5.89, "electron_affinity_hse06_eV": 2.08, "gap_at_face_eV": 2.81, "tensile_surface_stress_averaged_over_directions_N_per_m": 0.3, "outer_atoms_move_out_from_slab_middle_A": {"Sc": -0.34}}, "ground_state": {"method": "r²SCAN", "program": "dft", "energy_above_hull_meV_per_atom": 9, "magnetic_order": "none"}, "run_times": {"this_property": ["The learned potential PET-OMat, first guess at the structure, which DFT may not use (19 atoms): 15 s on 4 vCPUs (AMD EPYC).", "The learned potential PET-OMat, screening and relaxations of candidate slabs, 3 runs (at most 128 atoms): from 1.7 min (1 face) to 9.8 min (14 faces) on 16 vCPUs, summing to 15 min.", "r²SCAN relaxation in a fixed cell, 6 runs (cell with vacuum): from 16 s (38 atoms, 9 k-points, 6 steps) to 53 s (95 atoms, 9 k-points, 9 steps) on 16 vCPUs (AMD EPYC), summing to 2.9 min.", "r²SCAN single point, 5 runs: from 12 s (19 atoms, 81 k-points) to 45 s (76 atoms, 9 k-points, cell with vacuum) on 4 vCPUs, summing to 1.9 min.", "r²SCAN single point, 7 runs (cell with vacuum): from 13 s (76 atoms, 4 k-points) to 51 s (95 atoms, 12 k-points) on 16 vCPUs (AMD EPYC), summing to 2.8 min.", "r²SCAN single point with band energies, 3 runs (cell with vacuum): from 46 s (57 atoms, 16 k-points, bands at 20 k-points) to 90 s (95 atoms, 12 k-points, bands at 20 k-points) on 16 vCPUs (AMD EPYC), summing to 3.1 min.", "r²SCAN single point with band energies (19 atoms, 54 k-points, bands at 1 k-point): 9 s on 4 vCPUs (AMD EPYC).", "HSE06 single point with band energies (19 atoms, 54 k-points, bands at 6 k-points): 25 s on 16 vCPUs (AMD EPYC).", "HSE06 single point, 3 runs (4 k-points, cell with vacuum): from 3.7 min (38 atoms) to 13 min (76 atoms) on 16 vCPUs (AMD EPYC), summing to 26 min.", "Together these used 13 vCPU-hours.", "These runs were for 3 cuts of its faces together."]}}